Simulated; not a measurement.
{"formula": "Tl3NdBi2S6", "space_group": "C2/m", "property": "band gap", "method": {"name": "HSE06, without phonons or spin–orbit coupling, but for the values that name the coupling", "program": "Our DFT code (and our DFT code for the ground state's spin–orbit coupling)", "known_error": "In our tests on 56 compounds of Tl, Pb or Bi, HSE06 without spin–orbit coupling missed the measured gap by 0.5 eV on average, and was usually too wide."}, "notes": ["HSE06's band edges were sought on its k-mesh, at points where the ground state's bands lie at or near their edges, and where its own levels pointed to a narrower gap. So a place that symmetry doesn't fix is usually taken from those bands, and is only rough.", "Real 4f levels can lie within the gap, and absorb light below it.", "In our tests on 16 gaps under 4 eV, HSE06 with the coupling was 0.2 eV narrower than measured on average, and it can be 1 eV narrower in an ionic crystal.", "Coordinates of k are in the reciprocal axes of the conventional cell.", "The remaining notes are on the crystal's structure and ground state.", "Nd is calculated as trivalent, with its 4f electrons held in the core, so their moment and levels are left out. Its PAW file is pslibrary's, regenerated with an added f projector that was set by agreement with VASP."], "values": {"band_gap_eV": 1.56, "gap_type": "indirect", "valence_top_at": "zone-boundary point k = (0, 0, 0.5)", "conduction_bottom_at": "zone-boundary point k = (0, 1, 0)", "least_direct_gap_eV": 1.95, "least_direct_gap_at": "near k = (0, 0.94, 0)", "band_gap_with_spin_orbit_eV": 1.22, "least_direct_gap_with_spin_orbit_eV": 1.56}, "structure": {"cell": {"a": 7.126, "b": 12.345, "c": 7.754, "beta": 107.86}, "sites": [["Tl", "2a", 0, 0, 0], ["Tl", "4g", 0, 0.3342, 0], ["Nd", "2d", 0, 0.5, 0.5], ["Bi", "4h", 0, 0.1665, 0.5], ["S", "4i", 0.2345, 0, 0.7088], ["S", "8j", 0.2379, 0.3326, 0.711]], "relaxed_in": "r²SCAN+rVV10", "starting_structure": "a calculated one from the Alexandria database"}, "ground_state": {"method": "r²SCAN+rVV10", "program": "Our DFT code, and our DFT code for spin–orbit coupling", "energy_above_hull_meV_per_atom": 0, "band_gap_eV": 1.23, "band_gap_with_spin_orbit_eV": 0.89, "magnetic_order_without_4f_moments": "none"}, "notes_on_the_results": {"notes": ["The gap with spin–orbit coupling is HSE06's, less the 0.34 eV that the coupling takes from the gap in r²SCAN+rVV10 on this structure. That is only an estimate. The least direct gap with it is estimated in the same way. HSE06 itself wasn't run with the coupling, which the build that ran it can't add with 4f electrons in the core.", "The remaining notes are on the crystal's structure and ground state.", "The earlier builds can't add it with PAW files that hold 4f electrons in the core. The two runs' gaps are 0.90 eV with the coupling and 1.24 eV without it, and the gap that is given adds that change to the ground state's own."]}, "run_times": {"this_property": ["Our DFT code, HSE06 single point with band energies (12 atoms, 48 k-points, bands at 4 k-points): 5.7 min on 16 vCPUs (Intel Xeon)."]}}